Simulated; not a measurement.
{"formula": "La3CuO2Se3", "space_group": "Pnma", "property": "electric field gradients and quadrupole couplings", "method": {"name": "r²SCAN", "program": "dft", "known_error": "In our tests on 74 crystals, 83 quadrupole couplings of various elements lay typically 10% from the measured ones, and within 25% four times in five, though small ones can be far off."}, "notes": ["The gradients are for atoms at rest. Vzz is the tensor's principal value of largest size. A coupling is the size of eQVzz/h, for the isotope's tabulated quadrupole moment Q (Stone, IAEA, INDC(NDS)-0833, 2021). A site's number counts its element's sites in the structure's order.", "The remaining notes are on the crystal's structure and ground state.", "r²SCAN puts Cu's and Ag's filled d levels too high, so such a compound's gap is typically 0.6 to 1.1 eV too narrow, and can close."], "caution": "Some of these results are doubtful; see the notes after them.", "structure": {"cell": {"a": 14.538, "b": 4.044, "c": 12.858}, "sites": [["La", "4c", 0.0755, 0.25, 0.0944], ["La", "4c", 0.2962, 0.25, 0.3928], ["La", "4c", 0.3599, 0.25, 0.094], ["Cu", "4c", 0.4123, 0.25, 0.8255], ["O", "4c", 0.2239, 0.25, 0.9914], ["O", "4c", 0.4282, 0.25, 0.4942], ["Se", "4c", 0.0564, 0.25, 0.7671], ["Se", "4c", 0.0872, 0.25, 0.431], ["Se", "4c", 0.2806, 0.25, 0.707]], "relaxed_in": "r²SCAN", "starting_structure": "a guess, made by putting other elements into another crystal's structure, and relaxing or resizing it with learned potentials"}, "values": {"sites": {"La1": {"Vzz_1e21_V_per_m2": 9.85, "asymmetry": 0.36, "isotope": "139La", "quadrupole_coupling_size_MHz": 49.1, "highest_NQR_line_MHz": 10.4}, "La2": {"Vzz_1e21_V_per_m2": 12.8, "asymmetry": 0.04, "isotope": "139La", "quadrupole_coupling_size_MHz": 63.9, "highest_NQR_line_MHz": 13.7}, "La3": {"Vzz_1e21_V_per_m2": -10.8, "asymmetry": 0.09, "isotope": "139La", "quadrupole_coupling_size_MHz": 54.0, "highest_NQR_line_MHz": 11.6}, "Cu": {"Vzz_1e21_V_per_m2": -1.91, "asymmetry": 0.93, "Vzz_axis": "along a", "isotope": "63Cu", "quadrupole_coupling_size_MHz": 10.2, "highest_NQR_line_MHz": 5.76}, "O1": {"Vzz_1e21_V_per_m2": 0.69, "asymmetry": 0.11, "isotope": "17O", "quadrupole_coupling_size_MHz": 0.426, "highest_NQR_line_MHz": 0.128}, "O2": {"Vzz_1e21_V_per_m2": 0.45, "asymmetry": 0.77, "isotope": "17O", "quadrupole_coupling_size_MHz": 0.281, "highest_NQR_line_MHz": 0.077}, "Se1": {"Vzz_1e21_V_per_m2": 4.89, "asymmetry": 0.57}, "Se2": {"Vzz_1e21_V_per_m2": -9.1, "asymmetry": 0.11}, "Se3": {"Vzz_1e21_V_per_m2": -8.88, "asymmetry": 0.93}}}, "ground_state": {"method": "r²SCAN", "program": "dft", "energy_above_hull_meV_per_atom": 0, "magnetic_order": "none"}, "notes_on_the_results": {"notes": ["By Löwdin's projections, Cu's d orbitals hold 9.80 electrons, and dxy + dx²−y² − (dxz + dyz)/2 − dz² is −0.02, with z along the axis of Vzz. These counts move charge from anions to cations, so they compare only between sites with like neighbours, and to about 0.03 electron. A positive imbalance makes Vzz more positive, but uneven p orbitals, which aren't counted, often outweigh it.", "Where the asymmetry is near 1, Vzz's sign and axis say little."]}, "run_times": {"this_property": ["r²SCAN single point with electric field gradients (36 atoms, 81 k-points): 41 s on 16 vCPUs (AMD EPYC).", "r²SCAN single point (36 atoms, 81 k-points): 47 s on 16 vCPUs (AMD EPYC).", "Together these used 23 vCPU-minutes."]}}